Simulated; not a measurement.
{"formula": "TiPdZn", "space_group": "I4mm", "property": "orbital make-up of the electronic states", "method": {"name": "r²SCAN, with Löwdin's projections of the states", "program": "our DFT code", "known_error": "In our tests on 61 crystals, our DFT code and VASP agreed within 0.05 eV on a centre and 1 point on a share nine times in ten, but another choice of orbitals often changes a share by 10 to 60% of itself, and typically moves a centre by 0.1 eV, or by 0.3 for an early metal's d and 0.7 for a metal's p."}, "notes": ["Our DFT code projects the states on free atoms' orbitals, made orthogonal by Löwdin's method, and our own script averages over energy, so counts and shares are approximate.", "A shell's centre is the mean energy of the middle 80% of its filled states, over all its element's atoms, and its marks are the means around their 10% and 90% points. Its count includes its share of the bonds, so a formally empty shell has one too.", "In our tests against measurement (in arXiv:1505.05245 and arXiv:2007.11150), r²SCAN put the d states of Zn and Cd 1.6 to 3.2 eV too high.", "Energies are from the Fermi level, and states are counted down to −12 eV, or −17 for Ti 3d and Zn 3d. A shell may have gaps between its marks, so its centre is a mean and needn't be a level. Weight in a distant band can pull a mark far out, and the centre too.", "Densities of states are of both spins, and are converged to about 5%, except beside narrow peaks and in dips. Those at the Fermi level are averaged over about 0.1 eV, so beside a steep edge they take in its tail.", "The rest of the states lies in shells that aren't named, such as most elements' outer s, or in no orbital, as between the atoms. Most metals' empty p shells aren't projected on, so their neighbours' counts and shares take in part of that weight.", "The remaining notes are on the crystal's structure and ground state.", "r²SCAN can give a metal moments that are too large, or that the real one lacks, and can choose the wrong order."], "caution": "The crystal's structure or ground state is in some doubt; see the notes after the results.", "values": {"filled_shells": {"Ti 3d": {"electrons_per_atom": 3.0, "centre_eV": -2.02, "lower_mark_eV": -5.1, "upper_mark_eV": -0.4}, "Pd 4d": {"electrons_per_atom": 9.3, "centre_eV": -3.9, "lower_mark_eV": -5.3, "upper_mark_eV": -2.5}, "Zn 3d": {"electrons_per_atom": 9.9, "centre_eV": -7.74, "lower_mark_eV": -7.9, "upper_mark_eV": -7.4}}, "states_at_the_fermi_level_per_eV_per_atom": 0.46, "mean_states_per_eV_per_atom_in_ranges_from_the_fermi_level": {"−1.5 to 0 eV": 0.58, "−0.3 to 0 eV": 0.37, "0 to 0.3 eV": 0.59, "0 to 1.5 eV": 1.06}, "shares_at_the_fermi_level_percent": {"Ti 3d": 78, "Pd 4d": 7, "Zn 3d": 1, "the rest": 13}, "states_at_the_fermi_level_per_eV_per_atom_of_its_element": {"Ti 3d": 1.07, "Pd 4d": 0.098, "Zn 3d": 0.014}}, "structure": {"cell": {"a": 3.254, "c": 8.454}, "sites": [["Ti", "2a", 0, 0, 0], ["Pd", "2a", 0, 0, 0.3283], ["Zn", "2a", 0, 0, 0.6689]], "relaxed_in": "r²SCAN", "starting_structure": "a calculated one from the Open Quantum Materials Database"}, "ground_state": {"method": "r²SCAN", "program": "our DFT code", "energy_above_hull_meV_per_atom": 28, "magnetic_order": "antiferromagnetic"}, "notes_on_the_results": {"notes": ["Within 1.5 eV of the Fermi level the density of states, per eV and atom and averaged over about 0.1 eV, is highest (1.48) at +1.05 eV. Within 1.5 eV of the Fermi level it is lowest (0.29) at −0.35 eV.", "The remaining notes are on the crystal's structure and ground state.", "The crystal lies 28 meV per atom above another structure of this formula, one built by analogy with a form of TiPtAl, in space group P6_3/mmc."]}, "run_times": {"this_property": ["Our DFT code, r²SCAN single point with density of states (6 atoms, 605 k-points, 3,200-point k-mesh for the density of states, spin-polarised): 28 s on 16 vCPUs (Intel Xeon)."]}}